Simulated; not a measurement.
{"formula": "SrMgZn2O4", "space_group": "I-42m", "property": "band gap", "method": {"name": "HSE06, without phonons or spin–orbit coupling, but for the values that name the coupling", "program": "dft", "known_error": "In our tests on 31 oxides and halides of Zn, Cd, Ga, In, Ge, Sn or Sb, HSE06's gap was nearly always narrower than the measured one, by 0.55 eV on average."}, "notes": ["Coordinates of k are in the reciprocal axes of the conventional cell."], "values": {"band_gap_eV": 3.08, "gap_type": "indirect", "valence_top_at": "zone-boundary point k = (0.5, 0, 0.5)", "conduction_bottom_at": "Γ", "least_direct_gap_eV": 3.4, "least_direct_gap_at": "Γ", "band_gap_with_spin_orbit_eV": 3.08}, "structure": {"cell": {"a": 5.308, "c": 7.206}, "sites": [["Sr", "2a", 0, 0, 0], ["Mg", "2b", 0, 0, 0.5], ["Zn", "4d", 0, 0.5, 0.25], ["O", "8i", 0.212, 0.212, 0.3421]], "relaxed_in": "r²SCAN", "starting_structure": "a calculated one from the Alexandria database"}, "ground_state": {"method": "r²SCAN", "program": "dft", "energy_above_hull_meV_per_atom": 118, "band_gap_eV": 2.0, "magnetic_order": "none"}, "notes_on_the_results": {"notes": ["Spin–orbit coupling doesn't change the gap in r²SCAN on this structure, and so is taken not to change HSE06's."]}, "run_times": {"this_property": ["HSE06 single point with band energies (8 atoms, 5×5×5 k-mesh, bands at 5 k-points): 16 s on 16 vCPUs (AMD EPYC).", "r²SCAN+SOC single point with band energies (8 atoms, 5×5×5 k-mesh, with a search for the band edges over many further k-points): 11 s on 16 vCPUs (AMD EPYC).", "Together these used 7.2 vCPU-minutes.", "Of these, the runs added for a study of the band edges with spin–orbit coupling (methods run: r²SCAN+SOC) used 2.9 vCPU-minutes.", "A calculation may also rest on runs that weren't added for it."]}}